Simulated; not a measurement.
{"title": "an adsorbed RuO taking O from the terrace, and leaving as RuO₂, on Ru(0001) with 9 O on the cell's terrace", "sort": "a metal adatom's uptake of a ligand, and its desorption", "process": "chemical etching, by neutral molecules or atoms in a vacuum, with no ions, light or solvent", "equation": "*RuO + *O → RuO₂(g)", "notation": "A star marks an atom or group that is bound to the metal, and (g) one molecule in the gas. The adatom is written with every ligand that touches it, whether or not that also touches the terrace.", "surface": "Ru(0001), with one Ru adatom as *RuO, and 9 further O on the terrace in each cell (8.9 per nm²). A learned potential relaxed 240 arrangements, and DFT 3 of the lowest that have just those ligands on the adatom, a further O near it and a whole terrace. The lowest that kept those ligands and the terrace in DFT is used, and another form may be lower.", "series": [{"series": "A metal's adatom takes a ligand from the terrace and desorbs (the element that it takes: O; the atoms of that element that it already has: 1; its other ligands, which are O atoms: 0; the atoms of that element on the cell's terrace: 9)", "what_changes": "the metal and its face", "here": "Ru on Ru(0001)"}, {"series": "A metal's adatom takes a ligand from the terrace and desorbs (the metal and its face: Ru on Ru(0001); the element that it takes: O; its other ligands, which are O atoms: 0; the atoms of that element on the cell's terrace: 9)", "what_changes": "the atoms of that element that it already has", "here": 1}, {"series": "A metal's adatom takes a ligand from the terrace and desorbs (the metal and its face: Ru on Ru(0001); the element that it takes: O; the atoms of that element that it already has: 1; its other ligands, which are O atoms: 0)", "what_changes": "the atoms of that element on the cell's terrace", "here": 9}], "method": {"slab": "The slab was cut from the bulk crystal, with 4 atomic layers. The lowest 2 are held at the bulk's places. For this record DFT relaxed all but the 32 held atoms of the slab's 75 (Ru₆₅O₁₀), in a periodic cell of 10.79 by 10.79 Å at 120° (1.01 nm²) that is 22.5 Å high.", "dft": "Plane-wave PAW DFT, with a cutoff of 540 eV (around which the plane waves fade out), a 3×3 mesh of k-points shifted from Γ by 0.5 and 0.5 of a step, Gaussian smearing of 0.2 eV and a dipole correction. Each gas is one molecule in a box, at the same cutoff. Structures were converged on r²SCAN+rVV10's own forces, to 0.03 eV/Å unless a doubt says otherwise, by our optimiser, in which a learned potential only chooses the next point. Each energy is then a single point with a search for lower electronic states, magnetic ones included. The values in rev-vdW-DF2 and RPBE are such single points on r²SCAN+rVV10's structures, and not those methods' own minima or saddles. RPBE has no dispersion term, so can put a state that dispersion binds, as it does a large adsorbed molecule, far too high.", "search": "Paths were searched with the potential PET-MAD (PET-MAD-S 1.6, learned from r²SCAN without spin), with D3(BJ) added. From 8 choices of reacting atoms it relaxed 387 poses with the bonds half made, tried to climb from 21 of them to saddles, and drove the bonds from 40 other starts, and found 46 paths, repeats included. The choices were of these sorts: with O pulled along the terrace; with O pulled off the terrace. 7 of the lowest paths were then tried in DFT. The record gives the lowest, preferring those without side reactions. Each saddle has a negative curvature in DFT, and was followed down on both sides. A lower path, or another reaction altogether, may exist. Beside those counts, a second search from 55 new starts, with another learned potential, offered DFT two further paths. A further search with the first potential set a terrace's O down all around the group, and pulled it in from 4 places where it came to rest. That gave no path, or none that looked clearly better, for DFT to follow. Lastly, a learned potential tried 225 hops, turns and uptakes, in search of a lower route, with any minima that the terrace's symmetry or an exchange of like atoms relates taken as one. That gave none.", "zero_point_terms": "They are harmonic, from the vibrations of 9 atoms at and around the reacting bonds, with all the others held.", "warnings": "The optimiser's points go through the program's interface for dynamics, which can warn of a trajectory's energy whenever the search jumps to an unrelated structure. A real change of electronic state at a given structure shows against its single point, and is then listed as a doubt."}, "known_errors": ["This sort of step hasn't been checked against measurements. In a related check of 14 measured bonds of H, O, Cl and I atoms to metals, r²SCAN+rVV10 overbound by a mean 12% (28% in the four with a halogen), where RPBE erred by 5%.", "In 25 such steps whose site and path were searched again, from other seeds and harder, the barrier moved by a mean 0.09 eV (16%). It fell by 0.1 to 0.2 eV in four, and rose by 0.1 to 0.5 eV in six. ", "Energies are electronic ones, extrapolated to no smearing, with no zero-point, thermal or entropy terms and no spin–orbit coupling. They hold for this slab and coverage, and the slab's size wasn't varied for this case.", "The adatom stands for one that a step edge, an ion or earlier etching has supplied, and the cost of making it isn't included. Real metals often etch through a thicker reacted layer, or as dimers and trimers, which weren't calculated."], "doubts": ["The leaving molecule has an open shell, for which semilocal DFT without spin–orbit coupling is less sure. That bears only on the energies to the gas.", "Some of these results are doubtful; see the notes after them."], "reacting_bonds": {"mechanism_searched": "The adatom binds one more O, which may also stay bound to the terrace. The path ends at the adsorbed RuO₂, if that has a minimum, and the desorption is then given only as an energy.", "bonds_to_form": ["Ru65–O67"], "bonds_free_to_break_or_stay": ["Ru58–O67", "Ru53–O67", "Ru57–O67"]}, "outcome": "One saddle was found on the path. The step's largest rise is from the path's end to the products apart. At the path's end the new ligand is on 2 terrace atoms.", "values": [{"quantity": "barrier", "definition": "The energy of the saddle less that of the surface before the step.", "eV": {"r²SCAN+rVV10": 0.52, "rev-vdW-DF2": 0.48, "RPBE": 0.48}, "agreement": "The slab's 2 methods with dispersion span 0.04 eV, or 8% of r²SCAN+rVV10's value.", "zero_point_term_to_add_eV": {"r²SCAN+rVV10": -0.03}}, {"quantity": "reverse barrier", "definition": "The energy of the saddle less that of the path's end.", "eV": {"r²SCAN+rVV10": 0.81, "rev-vdW-DF2": 0.77, "RPBE": 0.77}, "agreement": "The slab's 2 methods with dispersion span 0.04 eV, or 5% of r²SCAN+rVV10's value.", "zero_point_term_to_add_eV": {"r²SCAN+rVV10": -0.03}}, {"quantity": "largest rise", "definition": "Each method's own largest rise from one state to a later one, between the reactants and the products, among the states that it calculated. In r²SCAN+rVV10 it's from the path's end to the products apart.", "eV": {"r²SCAN+rVV10": 3.87, "rev-vdW-DF2": 3.59, "RPBE": 2.46}, "agreement": "The slab's 2 methods with dispersion span 0.28 eV, or 7% of r²SCAN+rVV10's value."}, {"quantity": "reaction energy", "definition": "The energy of the products apart less that of the surface before the step. It's negative where the step releases energy. The surface after is the lowest of 4 relaxed forms.", "eV": {"r²SCAN+rVV10": 3.58, "rev-vdW-DF2": 3.29, "RPBE": 2.17}, "agreement": "The slab's 2 methods with dispersion agree on the sign, and span 0.29 eV, or 8% of r²SCAN+rVV10's value. RPBE, without dispersion, has the same sign as r²SCAN+rVV10."}, {"quantity": "reaction energy before anything leaves", "definition": "The energy of the path's end less that of the surface before the step. The path's end may not be the adsorbed product's lowest form.", "eV": {"r²SCAN+rVV10": -0.29, "rev-vdW-DF2": -0.29, "RPBE": -0.29}, "agreement": "The slab's 2 methods with dispersion agree on the sign, and span 0.00 eV, or 0% of r²SCAN+rVV10's value. RPBE, without dispersion, has the same sign as r²SCAN+rVV10.", "zero_point_term_to_add_eV": {"r²SCAN+rVV10": -0.01}}, {"quantity": "desorption energy of what leaves", "definition": "The energy of the products apart less that of the path's end. It includes the surface's relaxation afterwards, and no barrier to it was searched for. The path's end may not be the adsorbed product's lowest form.", "eV": {"r²SCAN+rVV10": 3.87, "rev-vdW-DF2": 3.59, "RPBE": 2.46}, "agreement": "The slab's 2 methods with dispersion agree on the sign, and span 0.28 eV, or 7% of r²SCAN+rVV10's value. RPBE, without dispersion, has the same sign as r²SCAN+rVV10."}, {"quantity": "reaction energy to the lowest adsorbed product found", "definition": "The energy of the lowest adsorbed product of a separate search, to which no path was calculated, less that of the surface before the step. In it the adatom is on 3 terrace atoms, and has O at 1.66 Å (clear of the terrace) and O at 1.78 Å (on 1 terrace atom).", "eV": {"r²SCAN+rVV10": -0.52, "rev-vdW-DF2": -0.51, "RPBE": -0.56}, "agreement": "The slab's 2 methods with dispersion agree on the sign, and span 0.01 eV, or 2% of r²SCAN+rVV10's value. RPBE, without dispersion, has the same sign as r²SCAN+rVV10."}, {"quantity": "desorption energy from the lowest adsorbed product found", "definition": "The energy of the products apart less that of this adsorbed product. No barrier to it was searched for.", "eV": {"r²SCAN+rVV10": 4.09, "rev-vdW-DF2": 3.8, "RPBE": 2.74}, "agreement": "The slab's 2 methods with dispersion agree on the sign, and span 0.29 eV, or 7% of r²SCAN+rVV10's value. RPBE, without dispersion, has the same sign as r²SCAN+rVV10."}], "rate_constants": {"about": "log₁₀ of rates in s⁻¹ over one saddle at one site, by harmonic transition-state theory. Each takes its method's energies, and r²SCAN+rVV10's quantum vibrations of the atoms that the zero-point terms cover, with those under 50 cm⁻¹ raised to that. The spread is that of the methods with dispersion. It isn't the whole error, since tunnelling, other paths, anharmonic motion and the other atoms' entropy are left out. None is given where a barrier is too low for the theory, or from a molecule that the method binds by under 3kT. They haven't been checked against measurements, and aren't rates of growth or etching.", "tables": [{"of": "From the surface before the step over the saddle. The products lie above this saddle, so the whole step can be far slower.", "rates": [{"celsius": 25, "log10_per_second": {"r²SCAN+rVV10": 4.7, "rev-vdW-DF2": 5.5, "RPBE": 5.4}, "spread_in_decades": 0.8}, {"celsius": 250, "log10_per_second": {"r²SCAN+rVV10": 8.5, "rev-vdW-DF2": 8.9, "RPBE": 8.9}, "spread_in_decades": 0.4}, {"celsius": 600, "log10_per_second": {"r²SCAN+rVV10": 10.5, "rev-vdW-DF2": 10.8, "RPBE": 10.7}, "spread_in_decades": 0.3}]}, {"of": "Backwards from the path's end over the saddle.", "rates": [{"celsius": 25, "log10_per_second": {"r²SCAN+rVV10": -0.1, "rev-vdW-DF2": 0.5, "RPBE": 0.5}, "spread_in_decades": 0.6}, {"celsius": 250, "log10_per_second": {"r²SCAN+rVV10": 5.7, "rev-vdW-DF2": 6.1, "RPBE": 6.1}, "spread_in_decades": 0.4}, {"celsius": 600, "log10_per_second": {"r²SCAN+rVV10": 8.8, "rev-vdW-DF2": 9.1, "RPBE": 9.1}, "spread_in_decades": 0.3}]}]}, "notes": ["In the surface after the step the other adsorbed O atoms are in the lowest arrangement that was relaxed for this record, so the energies to the gas include their rearranging."], "states": {"about": "All of these are r²SCAN+rVV10's, unless a key names another method. An atom's number is its place in the cell, and a bonded neighbour is any atom within about 1.3 times the sum of the covalent radii, which at a saddle can be a mere contact. Energies count from the surface before the step, with any arriving gas far away. An imaginary wavenumber is from DFT's curvature along a direction that the optimiser's model gave, so its size is a lower limit. Where a molecule has no bound empty level, its LUMO is a state of its box. A d band's centre is taken from 10 eV below the Fermi level to 5 eV above. The dipole is the whole cell's, and is positive where its positive end is on top.", "in_order": [{"state": "the surface before the step", "is": "a minimum", "energy_eV": 0.0, "lengths_Å": {"Ru65–O67": 3.36, "Ru58–O67": 1.98, "Ru53–O67": 2.0, "Ru57–O67": 2.0}, "bonded_neighbours_Å": {"Ru53": "O75 1.99, O67 2.00, 9 Ru at 2.60 to 2.77", "Ru57": "O73 1.99, O67 2.00, 9 Ru at 2.59 to 2.77", "Ru58": "O67 1.98, O68 1.99, 10 Ru at 2.67 to 2.80", "Ru65": "O66 1.66, Ru59 2.39, Ru54 2.40, Ru58 2.80, Ru55 2.86", "O67": "Ru58 1.98, Ru57 2.00, Ru53 2.00"}, "bader_charges_e": {"Ru53": 0.5, "Ru57": 0.51, "Ru58": 0.5, "Ru65": 0.76, "O67": -0.82}, "work_function_eV": 6.57, "d_band_centres_from_the_fermi_level_eV": {"Ru53": -2.0, "Ru57": -1.97, "Ru58": -2.02, "Ru65": -1.53}, "dipole_e_Å": -0.78}, {"state": "the path's start", "is": "a minimum", "energy_eV": 0.0, "lengths_Å": {"Ru65–O67": 3.36, "Ru58–O67": 1.98, "Ru53–O67": 2.0, "Ru57–O67": 2.0}}, {"state": "the saddle", "is": "a saddle", "energy_eV": 0.52, "lengths_Å": {"Ru65–O67": 2.53, "Ru58–O67": 1.97, "Ru53–O67": 2.0, "Ru57–O67": 2.34}, "angles_deg": {"Ru58–O67–Ru65": 70, "Ru53–O67–Ru65": 103, "Ru57–O67–Ru65": 145}, "imaginary_wavenumber_per_cm": 295, "bonded_neighbours_Å": {"Ru53": "O75 1.99, O67 2.00, 9 Ru at 2.62 to 2.78", "Ru57": "O73 1.96, O67 2.34, 9 Ru at 2.59 to 2.77", "Ru58": "O67 1.97, O68 2.00, 10 Ru at 2.61 to 2.77", "Ru65": "O66 1.67, Ru54 2.35, Ru59 2.51, Ru58 2.61", "O67": "Ru58 1.97, Ru53 2.00, Ru57 2.34"}, "bader_charges_e": {"Ru53": 0.52, "Ru57": 0.41, "Ru58": 0.44, "Ru65": 0.87, "O67": -0.85}, "work_function_eV": 6.41, "dipole_e_Å": -0.7}, {"state": "the path's end", "is": "a minimum", "energy_eV": -0.29, "lengths_Å": {"Ru65–O67": 1.92, "Ru58–O67": 2.03, "Ru53–O67": 2.16, "Ru57–O67": 3.2}, "bonded_neighbours_Å": {"Ru53": "O75 1.99, O67 2.16, 9 Ru at 2.57 to 2.84", "Ru57": "O73 1.94, 9 Ru at 2.55 to 2.77", "Ru58": "O68 1.99, O67 2.03, 10 Ru at 2.57 to 2.83", "Ru65": "O66 1.66, O67 1.92, Ru54 2.40, Ru59 2.58, Ru58 2.77", "O67": "Ru65 1.92, Ru58 2.03, Ru53 2.16"}, "bader_charges_e": {"Ru53": 0.47, "Ru57": 0.31, "Ru58": 0.44, "Ru65": 1.02, "O67": -0.88}, "work_function_eV": 6.3, "dipole_e_Å": -0.64}, {"state": "the surface after the step", "is": "a minimum", "bonded_neighbours_Å": {"Ru53": "O70 1.98, 9 Ru at 2.57 to 2.79", "Ru57": "O73 1.98, 9 Ru at 2.57 to 2.79", "Ru58": "O68 1.99, O74 1.99, 9 Ru at 2.60 to 2.79"}, "bader_charges_e": {"Ru53": 0.28, "Ru57": 0.28, "Ru58": 0.5}, "work_function_eV": 5.93, "dipole_e_Å": -0.44}, {"state": "the leaving gas", "is": "a molecule of RuO₂", "lengths_Å": {"Ru65–O67": 1.67}, "bonded_neighbours_Å": {"Ru65": "O66 1.67, O67 1.67", "O67": "Ru65 1.67"}, "bader_charges_e": {"Ru65": 1.49, "O67": -0.74}, "homo_lumo_gap_eV": {"r²SCAN+rVV10": 1.72}}]}, "structures": {"about": "Positions in Å of the reacting groups and the atoms that hold them, with the vacuum along +z. The minima and saddles are r²SCAN+rVV10's. The slab is periodic in its plane, so two bonded atoms may be printed a cell apart.", "the path's start": "Ru53 3.99 0.78 12.41; Ru54 2.65 3.09 12.27; Ru55 1.49 5.38 12.47; Ru57 6.76 0.81 12.41; Ru58 5.34 3.14 12.49; Ru59 4.02 5.50 12.28; Ru65 3.44 4.24 14.22; O66 3.49 4.21 15.88; O67 5.37 1.54 13.65", "the saddle": "Ru53 3.99 0.83 12.41; Ru54 2.64 3.10 12.29; Ru55 1.45 5.41 12.40; Ru57 6.74 0.84 12.41; Ru58 5.40 3.14 12.39; Ru59 3.99 5.45 12.33; Ru65 3.72 3.85 14.25; O66 3.31 4.31 15.80; O67 5.09 1.78 13.78", "the path's end": "Ru53 4.01 0.89 12.42; Ru54 2.61 3.11 12.25; Ru55 1.42 5.43 12.39; Ru57 6.78 0.80 12.34; Ru58 5.37 3.07 12.42; Ru59 3.97 5.44 12.32; Ru65 3.53 3.87 14.32; O66 2.71 4.52 15.62; O67 4.48 2.23 14.05"}, "notes_on_the_results": {"doubts": ["The single point of the leaving gas, whose energy is the one used, lies 0.11 eV below the run that made its structure, so the two are probably in different electronic states.", "The relaxation of the leaving gas ran out of steps, with a largest force of 0.15 eV/Å.", "The single point of the leaving gas has a largest force of 0.53 eV/Å."]}, "run_times": ["search for an adatom's site with the learned potential PET-MAD and D3(BJ), 2 runs (75 atoms): 561 to 601 s each on 16 vCPUs (AMD EPYC).", "r²SCAN+rVV10 relaxation, with the learned potential PET-MAD choosing the steps, 11 runs (72 to 75 atoms): 154 to 343 s each on 16 vCPUs (AMD EPYC, AMD EPYC 9755, Intel Xeon).", "r²SCAN+rVV10 single point, with a search for lower electronic states, 14 runs (72 to 75 atoms): 584 to 1,272 s each on 16 vCPUs (AMD EPYC, AMD EPYC 9755, Intel Xeon).", "r²SCAN+rVV10 relaxations of a molecule in the DFT code, from several shapes and spins (3 atoms): 1,107 s on 8 vCPUs (AMD EPYC).", "starts for a second search with the learned potential PET-MAD and D3(BJ), 2 runs (75 atoms): 155 to 313 s each on 8 vCPUs (AMD EPYC).", "searches for saddles and their ends with a learned potential, and not DFT, 7 runs (75 atoms): 21 to 90 s each on one shared H100.", "single points on a second search's paths with the learned potential PET-MAD and D3(BJ), 2 runs (75 atoms): 46 to 57 s each on 4 vCPUs (AMD EPYC, Intel Xeon).", "search for the step's paths with the learned potential PET-MAD and D3(BJ), 2 runs (75 atoms): 796 to 1,024 s each on 16 vCPUs (AMD EPYC).", "r²SCAN+rVV10 search for saddles and their ends in the DFT code, with the learned potential PET-MAD choosing the steps (75 atoms): 4,705 s on 16 vCPUs (AMD EPYC).", "relaxations with the learned potential PET-MAD and D3(BJ) (72 atoms): 319 s on 8 vCPUs (AMD EPYC).", "r²SCAN+rVV10 relaxation of a molecule in the DFT code, with the learned potential PET-MAD choosing the steps, 4 runs (3 atoms): 43 to 305 s each on 8 vCPUs (AMD EPYC).", "r²SCAN+rVV10 single point of a molecule in the DFT code, with a search for lower electronic states, 2 runs (3 atoms): 115 to 373 s each on 8 vCPUs (AMD EPYC).", "rev-vdW-DF2 single point of a molecule in the DFT code, with a search for lower electronic states (3 atoms): 169 s on 8 vCPUs (AMD EPYC).", "RPBE single point of a molecule in the DFT code, with a search for lower electronic states (3 atoms): 65 s on 8 vCPUs (AMD EPYC).", "rev-vdW-DF2 single point, with a search for lower electronic states, 2 runs (75 atoms): 339 to 401 s each on 16 vCPUs (AMD EPYC).", "RPBE single point, with a search for lower electronic states, 2 runs (75 atoms): 356 to 386 s each on 16 vCPUs (AMD EPYC).", "rev-vdW-DF2 single points on 3 structures in the DFT code, with a search for lower electronic states (75 atoms): 1,917 s on 16 vCPUs (AMD EPYC 9755).", "RPBE single points on 3 structures in the DFT code, with a search for lower electronic states (75 atoms): 1,643 s on 16 vCPUs (AMD EPYC 9755).", "r²SCAN+rVV10 force constants by finite differences in the DFT code, 4 runs (72 to 75 atoms): 1,847 to 3,061 s each on 16 vCPUs (AMD EPYC, AMD EPYC 9755, Intel Xeon).", "search for paths from an adatom's other sides with the learned potential PET-MAD and D3(BJ) (75 atoms): 747 s on 16 vCPUs (Intel Xeon).", "relaxations with a learned potential, and not DFT (75 atoms): 1 s on one shared H100."]}